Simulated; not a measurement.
{"formula": "Li4YNp3S8", "space_group": "R-3m", "property": "relaxed structure and formation energy", "method": {"name": "r²SCAN", "program": "dft", "known_error": "On compounds of Pa to Cm in our tests, with or without rVV10, it missed over 50 measured formation enthalpies by 0.07 to 0.08 eV per atom and 147 volumes by 2.2% on average."}, "notes": ["A learned potential took the relaxation's first steps, and DFT finished it. No distortion of lower symmetry was looked for, except any that an order of spins or orbitals brings, so the crystal may be unstable against one.", "The values with spin–orbit coupling rest on a further run, with no atom moved and the spins started along c. All the others leave it out. With Pa to Cm we haven't tested the coupling's effect on the formation energy against measurement, and it can differ much between functionals and between programs.", "The hull is built from a list of measured and predicted phases of these elements, in the same method. Most of those were relaxed by a learned potential and then loosely by DFT, which in a few left the potential's cell as it was.", "In our tests the cohesive energies of 22 transition metals missed by 0.4 eV per atom on average, and a compound carries its elements' errors in proportion.", "In our tests the cohesive energies of Th to Cm missed by up to 1 eV per atom.", "A label such as Li1 counts that element's sites, in the structure's order.", "The formation energy is relative to bcc Li, hcp Y (ferromagnetic in r²SCAN, unlike the real metal; the moments lower that metal by about 40 meV per Y atom), α-Np and orthorhombic S₈.", "Our list of phases has no other structure of this formula, so none was compared.", "A partly filled 5f shell has several states in r²SCAN, and a calculation can end in one that is up to 0.1 eV per atom above the lowest, with another gap and another ranking of the magnetic orders.", "The moments on neptunium are the spins alone, without the orbital moment, which opposes the spin and is usually as large or larger. The real moments on neptunium, and their order, may be quite different, or they may vanish.", "Neptunium has no stable isotope, so this crystal is radioactive.", "Its two gaps alone don't show whether spin–orbit coupling has inverted the bands.", "With spin–orbit coupling a gap in r²SCAN is usually too narrow, unless the bands are inverted, so it needn't be nearer the real one than the gap without.", "r²SCAN can choose the wrong magnetic order, or give one to a crystal that really has none."], "caution": "Some of these results are doubtful; see the notes after them.", "structure": {"cell": {"a": 8.005, "c": 18.507}, "sites": [["Li", "3a", 0, 0, 0], ["Li", "9e", 0.5, 0, 0], ["Y", "3b", 0, 0, 0.5], ["Np", "9d", 0.5, 0, 0.5], ["S", "6c", 0, 0, 0.2509], ["S", "18h", 0.1636, 0.8364, 0.5841]], "relaxed_in": "r²SCAN", "before_relaxation": {"source": "a calculated one from the Alexandria database", "left_out_as_compressed": true, "compared_with": "the relaxed cell, which is over 3% larger"}}, "values": {"formation_energy_eV_per_atom": -1.953, "energy_above_hull_meV_per_atom": 25, "cohesive_energy_eV_per_atom": 4.9, "band_gap_eV": 0.31, "density_g_per_cm3": 5.26, "volume_Å3_per_atom": 21.4, "magnetic_order": "ferromagnetic", "kind_of_order_is_decided_in_this_method": false, "net_moment_μB_per_formula_unit": 12.0, "formation_energy_with_spin_orbit_eV_per_atom": -1.916, "band_gap_with_spin_orbit_eV": 0.06, "dimensions_of_bonding": 3, "is_polar": false, "nearest_neighbours_Å": {"Li–S": 2.75, "Y–S": 2.75, "Np–S": 2.79}, "neighbours": {"Li1": "6 S at 2.81 Å [LiS₆ octahedron, angles 87 to 93°]", "Li2": "6 S (4 at 2.75 and 2 at 2.77 Å) [LiS₆ octahedron]", "Y": "6 S at 2.75 Å [YS₆ octahedron]", "Np": "6 S (2 at 2.79 and 4 at 2.80 Å) [NpS₆ octahedron, angles 87 to 93°]", "S1": "3 Li at 2.77 Å and 3 Np at 2.79 Å", "S2": "1 Y at 2.75 Å, 3 Li (2 at 2.75 and 1 at 2.81 Å) and 2 Np at 2.80 Å"}, "shortest_distances_of_other_pairs_Å": {"Li–Y": 3.85, "Li–Np": 3.85}, "lowest_mixture_of_other_formulas": [{"formula": "Np2S3", "space_group": "Pnma", "share_of_atoms": 0.469, "formation_energy_eV_per_atom": -2.181, "structure_is_from": "the Materials Project"}, {"formula": "Li2S", "space_group": "Fm-3m", "share_of_atoms": 0.281, "formation_energy_eV_per_atom": -1.511, "structure_is_from": "the Materials Project"}, {"formula": "LiYS2", "space_group": "R-3m", "share_of_atoms": 0.25, "formation_energy_eV_per_atom": -2.123, "structure_is_from": "the Materials Project"}], "energy_above_that_mixture_meV_per_atom": 25}, "notes_on_the_results": {"notes": ["Through its 6 S, Li1 shares edges with 6 Li and 6 Np, and corners with 6 Y. Through its 6 S, Li2 shares edges with 6 Li, 2 Y and 4 Np, and corners with 6 Np. Through its 6 S, Y shares edges with 6 Li and 6 Np, and corners with 6 Li. Through its 6 S, Np shares edges with 6 Li, 2 Y and 4 Np, and corners with 6 Li.", "The magnetic order is undecided, since the lowest states are too close to rank with confidence.", "The gap depends on the order: in r²SCAN and on the same k-points, another state, with opposed spins and no net moment, has a gap that is 0.18 eV wider.", "Whether the band gap is direct is left open, since the calculated cell is nearly 4 copies of a smaller one, whose bands it folds together. r²SCAN puts the filled 5f levels of neptunium too high and the empty ones too low, so the real gap may be much wider than r²SCAN's."]}, "run_times": {"relaxation_and_ground_state": ["The learned potential PET-OMat, first guess at the structure, which DFT may not use (16 atoms): 11 s on 4 vCPUs (AMD EPYC).", "r²SCAN single point, 2 runs (16 atoms, spin-polarised): 51 s (4×4×4 k-mesh, light settings) and 2.9 min (3×3×3 k-mesh) on 4 vCPUs (Intel Xeon).", "r²SCAN single point, 6 runs (spin-polarised): from 36 s to 14 min (both of those: 32 atoms, 32 k-points, light settings) on 16 vCPUs (Intel Xeon), summing to 19 min.", "r²SCAN relaxation, 5 runs (spin-polarised): from 98 s (16 atoms, 4×4×4 k-mesh, 4 steps) to 2.8 min (16 atoms, 5×5×5 k-mesh, 6 steps) on 16 vCPUs (Intel Xeon), summing to 9.9 min.", "r²SCAN single point with band energies, 3 runs (16 atoms, spin-polarised): from 59 s (128 k-points, bands at 61 k-points) to 68 s (50 k-points, bands at 14 k-points) on 16 vCPUs (Intel Xeon), summing to 3.1 min.", "r²SCAN+SOC single point with band energies, 2 runs (16 atoms, 50 k-points): 4.0 min (bands at 14 k-points) and 8.1 min (with a search for the band edges over many further k-points) on 16 vCPUs (Intel Xeon).", "Together these used 12 vCPU-hours."]}}